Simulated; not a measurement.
{"formula": "PbGaIBr4", "space_group": "C2/m", "property": "Bader charges", "method": {"name": "r²SCAN+rVV10, with Bader's analysis of the density", "program": "our DFT code", "known_error": "In our tests on over 100 crystals, our DFT code's and VASP's mean charges of an element differed by 0.01 e in the median, and by about 0.3 e at most, in perchlorates, where our DFT code's match a calculation with all the electrons."}, "notes": ["A Bader charge is not an oxidation state: in a salt it's usually smaller, and in an alloy it also counts how the atoms share the space.", "Our own script averages the atoms' charges, and gives any maximum of the density on a bond between two like atoms of a non-metal or metalloid to those atoms.", "The values leave out spin–orbit coupling.", "The remaining notes are on the crystal's structure and ground state.", "Without spin–orbit coupling, the gap in r²SCAN+rVV10 of a halide of Tl or Pb is typically about 10% too narrow.", "With spin–orbit coupling a gap in r²SCAN+rVV10 is usually too narrow, so it needn't be nearer the real one than the gap without."], "values": {"mean_charges_e": {"Pb": 1.12, "Ga": 1.41, "I": -0.41, "Br": -0.53}, "mean_basin_volumes_Å3": {"Pb": 26.6, "Ga": 12.8, "I": 51.3, "Br": 39.2}}, "structure": {"cell": {"a": 13.024, "b": 9.305, "c": 9.374, "beta": 105.69}, "sites": [["Pb", "4i", 0.1737, 0, 0.0449], ["Ga", "4i", 0.362, 0, 0.7288], ["I", "4i", 0.0088, 0, 0.2289], ["Br", "4i", 0.3082, 0, 0.4763], ["Br", "4i", 0.456, 0, 0.1751], ["Br", "8j", 0.2257, 0.3071, 0.1798]], "relaxed_in": "r²SCAN+rVV10", "starting_structure": "a calculated one from the Alexandria database"}, "ground_state": {"method": "r²SCAN+rVV10", "program": "our DFT code", "energy_above_hull_meV_per_atom": 70, "magnetic_order": "none"}, "notes_on_the_results": {"notes": ["The basins leave out 10% of the cell, where the density is under 0.001 electrons per bohr³."]}, "run_times": {"this_property": ["Our DFT code, r²SCAN+rVV10 single point with Bader charges (14 atoms, 72 k-points): 18 s on 16 vCPUs (Intel Xeon)."]}}